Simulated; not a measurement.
{"formula": "Co2TiSi", "space_group": "Fm-3m", "property": "pair of antisites", "of": {"defect": "Si and Ti on each other's sites", "charge": 0}, "method": {"name": "r²SCAN supercell, relaxed in a fixed cell", "program": "dft", "known_error": "It wasn't checked against measurement; in our tests larger cells changed it by up to 0.52 eV, and may change it by more where the two atoms aren't neighbours or leave their sites."}, "notes": ["Two nearby atoms of unlike elements, from among Co, Si and Ti, were exchanged in a ferromagnetic supercell of 64 atoms that repeats every 9.9 Å, and all atoms were relaxed in the fixed cell.", "The remaining notes are on the crystal's structure and ground state.", "r²SCAN can give a metal moments that are too large, or that the real one lacks, and can choose the wrong order."], "values": {"energy_to_exchange_two_nearby_atoms_eV": 2.72}, "structure": {"cell": {"a": 5.714}, "sites": [["Co", "8c", 0.25, 0.25, 0.25], ["Ti", "4a", 0, 0, 0], ["Si", "4b", 0.5, 0.5, 0.5]], "relaxed_in": "r²SCAN", "starting_structure": "a calculated one from the Materials Project"}, "ground_state": {"method": "r²SCAN", "program": "dft", "energy_above_hull_meV_per_atom": 0, "magnetic_order": "ferromagnetic"}, "notes_on_the_results": {"notes": ["The cheapest pair is Si–Ti (2.86 Å), whose exchange takes 2.72 eV.", "The mean distance to the atoms that were nearest to each site goes from 2.47 to 2.48 Å with Ti on Si's site (8 Co) and from 2.47 to 2.40 Å with Si on Ti's site (8 Co).", "A learned potential (PET-OMat) gave DFT its first guesses, and found no other low minimum by pushing the atoms around this pair, leaving aside any in which it goes back. Also relaxed: Co–Ti (2.47 Å), 0.68 eV higher; Co–Si (2.47 Å), 0.88 eV higher. That comparison is only on the relaxation's coarser k-points."]}, "run_times": {"this_property": ["The learned potential PET-OMat, relaxations of a supercell with an antisite pair (64 atoms, 3 defect positions): 20 s on 16 vCPUs (AMD EPYC).", "r²SCAN relaxation in a fixed cell, 4 runs (64 atoms, 3×3×3 k-mesh, spin-polarised): from 64 s (4 steps) to 1.9 min (6 steps) on 16 vCPUs (AMD EPYC), summing to 5.5 min.", "r²SCAN single point, 7 runs (64 atoms, spin-polarised): from 46 s (3×3×3 k-mesh) to 2.4 min (6×6×6 k-mesh) on 16 vCPUs (AMD EPYC), summing to 7.7 min.", "r²SCAN single point, 2 runs (4 atoms, spin-polarised): 5 s (432 k-points) and 8 s (3,456 k-points) on 4 vCPUs (AMD EPYC).", "Together these used 3.6 vCPU-hours.", "Its runs, timed or not, include those on the perfect crystal."]}}